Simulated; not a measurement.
{"material": "amorphous Mg₀.₆Al₀.₄O₁.₂ on monolayer MoS₂", "family": "amorphous insulators on monolayer channels", "design": {"channel": "MoS2", "host": "Mg", "guest": "Al", "share": 0.4, "nitrogen": 0}, "what": "one periodic stack of amorphous Mg₀.₆Al₀.₄O₁.₂ and monolayer MoS₂, with two interfaces", "formula": "Al26Mg39Mo12H8O82S24", "method": "A stack is periodic, with one perfect trigonal prismatic sheet of 12 formula units between the two faces of a film of the insulator. The film was melted and quenched alone by the learned potential PET-MAD, with every mass set to 25 u, and four hydrogens on each face, which extra anions balance (two H₂O in an oxide). Restraints kept it within 21 Å, the anions apart, and each hydrogen on an anion near its face. That potential, with D3's dispersion, laid the sheet on the film and set the stack's height. Then r²SCAN+rVV10 relaxed its atoms for up to about eight steps at Γ, and r²SCAN at one other k-point lined up the sheet and the film's middle by the potentials at their atoms. The insulator's edges are medians over 6 cells of the glass alone, which PET-MAD quenched and r²SCAN relaxed. They are from PBE0 with 1/ε∞ of exact exchange, in one snapshot of PET-MAD's zero-point and 300 K vibrations. The sheet is cut from the 2H crystal, as r²SCAN+rVV10 relaxes that. Its edges are the free sheet's in HSE06, each moved as spin–orbit coupling moves r²SCAN's. The code is our DFT code, but for the crystal, the spin–orbit shifts and the glass's ε∞, which are VASP's.", "check_against_measurements": {"summary": "This method failed its check, against 20 barriers for holes by photoemission on MoS₂ and WS₂ of one or more layers. A change of insulator was 1.31 eV off (root mean square), where 0.5 was allowed and predicting no change gives 1.28. The values were 1.0 eV off, and the worst, one each of TiO₂ and ZnO, 2.5 eV. Three changes of channel on silica were 0.95 eV off, against 0.57. Six conduction edges by internal photoemission were from 0.4 eV too low to 1.4 eV too high. These figures are from before hydrogen was tethered to the anions in the melt. The channel's gap, which the barrier for electrons subtracts, is unchecked, as are the density, the permittivity and the bonds.", "properties": {}}, "caveats": ["The barriers rest on the dipoles of the film's faces, which the potential and the assumed amount of hydrogen set, and the standard errors leave that out. The potential feels no long-range field, and nothing keeps a film unpolarised. So a stack's barriers are for the film's middle, between faces whose own can differ by 2 eV. An insulator that is grown on a sheet may meet it quite differently, and its screening of the sheet's gap isn't included.", "A stack has a gap if r²SCAN gives it over 0.3 eV at its one k-point. The others are averaged in, and the mean is unsound if they are the majority.", "By our own rule, a cell is partly crystallised if its cations' strongest Bragg peak is over half a perfect crystal's. Glassy ones have 0.15 to 0.4 of it, and some lie between.", "The hybrid's gaps of these glasses can miss those of real films by about 2 eV either way. Silica's is 9.9 eV against a measured 8.9 (Afanas'ev and Stesmans, 2000).", "The quick quench leaves defects in some films, such as molecules of water, or silicon with under four anions."], "this_stack": {"electron_barrier_ev": 2.378, "hole_barrier_ev": 1.932, "r2scan_gap_at_one_k_point_ev": 1.405}, "mean_of_all_stacks": {"electron_barrier_ev": 2.762, "hole_barrier_ev": 1.548, "percent_with_a_gap": 100.0}, "partly_crystallised": false, "strongest_bragg_peak_of_the_cations": 0.163, "closest_pair_across_without_hydrogen": {"atoms": "S–O", "angstrom": 2.88}, "hydrogens_on_no_anion": 0, "oxygens_with_two_or_more_hydrogens": 0, "quench_ps": 14.7, "structure_from_learned_potential": {"lattice_angstrom": [[11.0, 0.0, 0.0], [-5.5, 9.526, 0.0], [0.0, 0.0, 26.104]], "sites_fractional": [["Mo", 0.1682, 0.6636, 0.0549], ["S", 0.8356, 0.3302, 0.9946], ["S", 0.8352, 0.3304, 0.1138], ["Mo", 0.3373, 0.997, 0.0535], ["S", 0.0032, 0.6625, 0.9943], ["S", 0.0018, 0.6646, 0.1138], ["Mo", 0.1693, 0.1635, 0.0535], ["S", 0.835, 0.8297, 0.9941], ["S", 0.838, 0.8316, 0.1132], ["Mo", 0.3358, 0.4959, 0.0559], ["S", 0.0026, 0.1639, 0.994], ["S", 0.0027, 0.1625, 0.1131], ["Mo", 0.503, 0.8304, 0.0544], ["S", 0.1689, 0.4965, 0.9967], ["S", 0.1663, 0.4952, 0.1143], ["Mo", 0.5034, 0.3299, 0.0544], ["S", 0.1705, 0.9971, 0.9937], ["S", 0.1698, 0.9969, 0.1113], ["Mo", 0.6709, 0.6637, 0.0546], ["S", 0.3374, 0.3319, 0.9954], ["S", 0.3357, 0.3281, 0.1142], ["Mo", 0.8365, 0.9969, 0.0536], ["S", 0.5023, 0.6616, 0.9963], ["S", 0.5049, 0.6654, 0.1144], ["Mo", 0.6691, 0.1638, 0.0541], ["S", 0.3356, 0.8284, 0.9947], ["S", 0.3363, 0.8308, 0.114], ["Mo", 0.8362, 0.4971, 0.0542], ["S", 0.5036, 0.1643, 0.9943], ["S", 0.5026, 0.1634, 0.1136], ["Mo", 0.0025, 0.8295, 0.0531], ["S", 0.6697, 0.4971, 0.9948], ["S", 0.6701, 0.497, 0.1139], ["Mo", 0.0006, 0.3284, 0.0544], ["S", 0.6689, 0.9968, 0.9945], ["S", 0.6707, 0.998, 0.1135], ["Mg", 0.952, 0.8393, 0.6526], ["Mg", 0.0346, 0.2135, 0.4258], ["Mg", 0.7502, 0.0327, 0.3893], ["O", 0.6052, 0.1977, 0.4061], ["O", 0.1657, 0.6584, 0.7531], ["Al", 0.8463, 0.5557, 0.694], ["O", 0.38, 0.5716, 0.8067], ["O", 0.9612, 0.5319, 0.3941], ["O", 0.1512, 0.1132, 0.4424], ["O", 0.836, 0.5536, 0.766], ["O", 0.5871, 0.8068, 0.7235], ["Mg", 0.1627, 0.555, 0.4107], ["O", 0.9123, 0.1899, 0.3588], ["Al", 0.6241, 0.6724, 0.6985], ["O", 0.3716, 0.4469, 0.4738], ["O", 0.8587, 0.9467, 0.7742], ["O", 0.7793, 0.1019, 0.5608], ["Mg", 0.7326, 0.2398, 0.7071], ["O", 0.4999, 0.5147, 0.7288], ["O", 0.7401, 0.3559, 0.3136], ["Al", 0.6209, 0.9255, 0.671], ["O", 0.5945, 0.4427, 0.5573], ["Mg", 0.084, 0.5827, 0.5433], ["Mg", 0.5783, 0.0355, 0.5805], ["Mg", 0.4457, 0.4851, 0.2556], ["Al", 0.7162, 0.0094, 0.5021], ["O", 0.8696, 0.872, 0.5831], ["Mg", 0.44, 0.2416, 0.573], ["O", 0.7979, 0.9898, 0.6631], ["O", 0.0098, 0.6918, 0.6693], ["Mg", 0.7244, 0.7075, 0.2831], ["O", 0.5325, 0.701, 0.2845], ["Al", 0.4747, 0.735, 0.3433], ["O", 0.1206, 0.0985, 0.333], ["O", 0.4325, 0.3251, 0.3646], ["O", 0.7993, 0.7131, 0.7023], ["O", 0.584, 0.644, 0.6324], ["O", 0.2937, 0.5343, 0.5641], ["Mg", 0.0245, 0.39, 0.6452], ["Al", 0.4097, 0.0139, 0.6958], ["O", 0.409, 0.3444, 0.6362], ["Mg", 0.3646, 0.4349, 0.3985], ["Al", 0.1822, 0.6356, 0.298], ["O", 0.102, 0.3823, 0.7716], ["Mg", 0.258, 0.3625, 0.5949], ["O", 0.3051, 0.9369, 0.4221], ["O", 0.7741, 0.8615, 0.4013], ["Mg", 0.0016, 0.8311, 0.5447], ["Mg", 0.8506, 0.5189, 0.4608], ["O", 0.2143, 0.5673, 0.6655], ["Mg", 0.3273, 0.8651, 0.4889], ["Al", 0.8149, 0.1682, 0.8062], ["Mg", 0.4524, 0.0252, 0.3725], ["O", 0.5217, 0.6376, 0.389], ["O", 0.3812, 0.9529, 0.7598], ["O", 0.6842, 0.5316, 0.4364], ["O", 0.9358, 0.6314, 0.5241], ["Mg", 0.522, 0.7695, 0.4432], ["O", 0.5602, 0.4149, 0.8222], ["O", 0.9037, 0.4215, 0.6959], ["O", 0.0929, 0.863, 0.7847], ["Mg", 0.2651, 0.5307, 0.7411], ["Mg", 0.7954, 0.4669, 0.569], ["Al", 0.6921, 0.3901, 0.7887], ["O", 0.2519, 0.7708, 0.5613], ["O", 0.6429, 0.9995, 0.8128], ["Al", 0.5238, 0.545, 0.7964], ["Mg", 0.236, 0.8994, 0.2759], ["O", 0.0794, 0.7162, 0.3096], ["O", 0.0822, 0.4501, 0.29], ["O", 0.2888, 0.2797, 0.8724], ["Mg", 0.0361, 0.0335, 0.2601], ["O", 0.583, 0.0622, 0.6765], ["Mg", 0.1601, 0.3391, 0.8348], ["Mg", 0.9418, 0.9344, 0.3562], ["Al", 0.1585, 0.6861, 0.6862], ["Mg", 0.5346, 0.4321, 0.4873], ["Mg", 0.4323, 0.303, 0.7137], ["Mg", 0.1008, 0.2756, 0.3243], ["Mg", 0.3492, 0.6925, 0.6086], ["O", 0.2443, 0.1998, 0.558], ["O", 0.4422, 0.2161, 0.4928], ["O", 0.7968, 0.3175, 0.8085], ["O", 0.3232, 0.6828, 0.4649], ["Al", 0.7027, 0.6772, 0.3979], ["Al", 0.2511, 0.134, 0.4985], ["O", 0.3034, 0.2293, 0.7765], ["Mg", 0.9781, 0.4597, 0.7681], ["Mg", 0.9118, 0.3658, 0.3398], ["O", 0.725, 0.4799, 0.6424], ["Al", 0.3997, 0.2442, 0.8316], ["O", 0.3617, 0.0694, 0.3152], ["Mg", 0.8781, 0.7636, 0.7751], ["O", 0.3399, 0.5295, 0.208], ["Al", 0.6782, 0.864, 0.7869], ["O", 0.7427, 0.3328, 0.5001], ["O", 0.8469, 0.1268, 0.4613], ["O", 0.5426, 0.8546, 0.6111], ["O", 0.7813, 0.6345, 0.3461], ["Al", 0.9588, 0.673, 0.3588], ["O", 0.0427, 0.0262, 0.6952], ["Mg", 0.4249, 0.7185, 0.226], ["Al", 0.2668, 0.9074, 0.6012], ["O", 0.1986, 0.5172, 0.878], ["O", 0.9463, 0.418, 0.5819], ["Al", 0.474, 0.9912, 0.8204], ["Al", 0.155, 0.948, 0.4309], ["Mg", 0.6657, 0.7872, 0.5761], ["Al", 0.3539, 0.6674, 0.8563], ["O", 0.0106, 0.8235, 0.3974], ["Mg", 0.1676, 0.3874, 0.2332], ["O", 0.9482, 0.1894, 0.8504], ["Mg", 0.6257, 0.3705, 0.3706], ["O", 0.8398, 0.1587, 0.74], ["O", 0.423, 0.0645, 0.5903], ["O", 0.3025, 0.8476, 0.6621], ["O", 0.5456, 0.9001, 0.3767], ["Al", 0.5864, 0.1906, 0.472], ["O", 0.3173, 0.1011, 0.6889], ["Al", 0.3075, 0.1966, 0.3226], ["O", 0.1581, 0.9773, 0.2294], ["O", 0.2998, 0.7679, 0.2553], ["Mg", 0.1786, 0.0455, 0.748], ["O", 0.5119, 0.7654, 0.8876], ["O", 0.6739, 0.7077, 0.8052], ["O", 0.8673, 0.8923, 0.2878], ["Mg", 0.8984, 0.2926, 0.5198], ["O", 0.5552, 0.0243, 0.499], ["Al", 0.5779, 0.4852, 0.6203], ["Al", 0.9062, 0.0509, 0.7182], ["O", 0.1709, 0.9423, 0.5008], ["O", 0.292, 0.6589, 0.3511], ["Al", 0.2759, 0.5209, 0.4978], ["O", 0.3307, 0.8128, 0.8384], ["Mg", 0.9101, 0.0684, 0.6017], ["O", 0.0766, 0.2416, 0.6275], ["O", 0.0881, 0.4457, 0.4873], ["O", 0.0154, 0.1955, 0.2423], ["O", 0.1711, 0.3839, 0.3907], ["O", 0.4602, 0.1286, 0.8448], ["Mg", 0.1859, 0.1176, 0.6384], ["O", 0.5988, 0.2901, 0.7355], ["O", 0.6397, 0.8279, 0.5045], ["O", 0.6358, 0.5286, 0.2471], ["Al", 0.2189, 0.8134, 0.7877], ["O", 0.1222, 0.9267, 0.6071], ["O", 0.2818, 0.3192, 0.2815], ["H", 0.6776, 0.4723, 0.2553], ["H", 0.1526, 0.9567, 0.1935], ["H", 0.6835, 0.2769, 0.292], ["H", 0.9185, 0.1681, 0.2377], ["H", 0.5637, 0.7254, 0.9024], ["H", 0.1562, 0.5136, 0.9107], ["H", 0.925, 0.1196, 0.8765], ["H", 0.3037, 0.2932, 0.9089]]}, "structure_after_r2scan": {"lattice_angstrom": [[11.0, 0.0, 0.0], [-5.5, 9.526, 0.0], [0.0, 0.0, 26.104]], "sites_fractional": [["Mo", 0.1784, 0.578, 0.0569], ["S", 0.8447, 0.2445, 0.9961], ["S", 0.8449, 0.2448, 0.116], ["Mo", 0.3461, 0.9121, 0.0557], ["S", 0.0125, 0.5773, 0.9961], ["S", 0.0111, 0.5786, 0.116], ["Mo", 0.1785, 0.0784, 0.0556], ["S", 0.8449, 0.7449, 0.9958], ["S", 0.8456, 0.7447, 0.1157], ["Mo", 0.3458, 0.4121, 0.0567], ["S", 0.0115, 0.0781, 0.9958], ["S", 0.012, 0.0775, 0.1157], ["Mo", 0.512, 0.7441, 0.056], ["S", 0.1787, 0.4114, 0.997], ["S", 0.177, 0.4098, 0.1161], ["Mo", 0.5124, 0.2452, 0.0561], ["S", 0.1792, 0.912, 0.9956], ["S", 0.1784, 0.9105, 0.1143], ["Mo", 0.6785, 0.5781, 0.0557], ["S", 0.3461, 0.2459, 0.9967], ["S", 0.3451, 0.2444, 0.1162], ["Mo", 0.8454, 0.9113, 0.056], ["S", 0.5114, 0.5777, 0.9961], ["S", 0.513, 0.5781, 0.116], ["Mo", 0.6783, 0.0782, 0.0561], ["S", 0.3445, 0.7439, 0.9968], ["S", 0.3469, 0.7463, 0.1161], ["Mo", 0.8452, 0.4113, 0.056], ["S", 0.5126, 0.0788, 0.996], ["S", 0.5119, 0.0784, 0.116], ["Mo", 0.0117, 0.7445, 0.0553], ["S", 0.6787, 0.4113, 0.9961], ["S", 0.6789, 0.412, 0.1159], ["Mo", 0.011, 0.244, 0.056], ["S", 0.6785, 0.9115, 0.9964], ["S", 0.6786, 0.9112, 0.1161], ["Mg", 0.9506, 0.8582, 0.6535], ["Mg", 0.0354, 0.2498, 0.4278], ["Mg", 0.7525, 0.0558, 0.3888], ["O", 0.6018, 0.223, 0.405], ["O", 0.1644, 0.6755, 0.754], ["Al", 0.8434, 0.5731, 0.695], ["O", 0.3745, 0.5844, 0.8094], ["O", 0.9604, 0.5554, 0.3925], ["O", 0.1514, 0.1385, 0.4412], ["O", 0.8344, 0.5714, 0.7673], ["O", 0.5859, 0.824, 0.7236], ["Mg", 0.1646, 0.5817, 0.4074], ["O", 0.9147, 0.2171, 0.3583], ["Al", 0.622, 0.689, 0.6986], ["O", 0.3759, 0.4736, 0.473], ["O", 0.8573, 0.9633, 0.7745], ["O", 0.7751, 0.1186, 0.5605], ["Mg", 0.7286, 0.2562, 0.7073], ["O", 0.5006, 0.5334, 0.7308], ["O", 0.7384, 0.3786, 0.3108], ["Al", 0.6187, 0.9431, 0.6709], ["O", 0.5923, 0.4628, 0.5578], ["Mg", 0.0839, 0.5999, 0.5431], ["Mg", 0.5739, 0.0524, 0.5801], ["Mg", 0.4482, 0.5113, 0.2542], ["Al", 0.7121, 0.0282, 0.5014], ["O", 0.8659, 0.8887, 0.5836], ["Mg", 0.4362, 0.2598, 0.5721], ["O", 0.7965, 0.0106, 0.6638], ["O", 0.0071, 0.7092, 0.6705], ["Mg", 0.7258, 0.7317, 0.2816], ["O", 0.5318, 0.7256, 0.2832], ["Al", 0.4755, 0.7604, 0.3423], ["O", 0.1224, 0.1253, 0.3293], ["O", 0.4349, 0.3539, 0.3599], ["O", 0.7969, 0.7305, 0.7036], ["O", 0.5808, 0.66, 0.6328], ["O", 0.2843, 0.5521, 0.5628], ["Mg", 0.021, 0.4083, 0.6451], ["Al", 0.4066, 0.0299, 0.6976], ["O", 0.4048, 0.3606, 0.637], ["Mg", 0.3685, 0.4589, 0.3977], ["Al", 0.1799, 0.6601, 0.2952], ["O", 0.0992, 0.3978, 0.7716], ["Mg", 0.2529, 0.3813, 0.5947], ["O", 0.3032, 0.9601, 0.4211], ["O", 0.7775, 0.8864, 0.3979], ["Mg", 0.0005, 0.851, 0.5448], ["Mg", 0.8496, 0.5405, 0.46], ["O", 0.2117, 0.5856, 0.6658], ["Mg", 0.3203, 0.8871, 0.4887], ["Al", 0.8116, 0.1855, 0.8082], ["Mg", 0.4505, 0.0489, 0.3715], ["O", 0.5211, 0.663, 0.3881], ["O", 0.3804, 0.9683, 0.7617], ["O", 0.6852, 0.5589, 0.4363], ["O", 0.9371, 0.6512, 0.5236], ["Mg", 0.5124, 0.7884, 0.4434], ["O", 0.5592, 0.4328, 0.8241], ["O", 0.9004, 0.4381, 0.6968], ["O", 0.0923, 0.8806, 0.7861], ["Mg", 0.2621, 0.5478, 0.7418], ["Mg", 0.7939, 0.4866, 0.5688], ["Al", 0.6917, 0.4085, 0.7905], ["O", 0.2493, 0.7914, 0.5617], ["O", 0.6398, 0.0133, 0.8156], ["Al", 0.5216, 0.5627, 0.7983], ["Mg", 0.2322, 0.9241, 0.2741], ["O", 0.0751, 0.7377, 0.3073], ["O", 0.0838, 0.4738, 0.2878], ["O", 0.2869, 0.298, 0.8742], ["Mg", 0.0377, 0.0627, 0.2562], ["O", 0.579, 0.0781, 0.6778], ["Mg", 0.1579, 0.3556, 0.8348], ["Mg", 0.9449, 0.9614, 0.3532], ["Al", 0.1561, 0.7039, 0.6871], ["Mg", 0.5364, 0.4555, 0.4874], ["Mg", 0.4315, 0.3203, 0.7154], ["Mg", 0.1049, 0.3033, 0.3244], ["Mg", 0.3458, 0.7107, 0.6081], ["O", 0.242, 0.2213, 0.5573], ["O", 0.4403, 0.2377, 0.4923], ["O", 0.7958, 0.3361, 0.8119], ["O", 0.3121, 0.6994, 0.4644], ["Al", 0.7026, 0.7023, 0.3967], ["Al", 0.2487, 0.1563, 0.4976], ["O", 0.3023, 0.2478, 0.7786], ["Mg", 0.9756, 0.4753, 0.7687], ["Mg", 0.91, 0.3886, 0.3373], ["O", 0.7219, 0.4965, 0.6433], ["Al", 0.3987, 0.2618, 0.8335], ["O", 0.3619, 0.0938, 0.3128], ["Mg", 0.8779, 0.782, 0.7762], ["O", 0.3438, 0.5561, 0.2043], ["Al", 0.6773, 0.8828, 0.7863], ["O", 0.7398, 0.354, 0.4995], ["O", 0.8417, 0.1463, 0.4605], ["O", 0.5403, 0.872, 0.6112], ["O", 0.778, 0.6548, 0.3447], ["Al", 0.9569, 0.6964, 0.3572], ["O", 0.0413, 0.0462, 0.6965], ["Mg", 0.4222, 0.7437, 0.225], ["Al", 0.2644, 0.9268, 0.6022], ["O", 0.1848, 0.5318, 0.878], ["O", 0.9437, 0.4369, 0.5817], ["Al", 0.4713, 0.0071, 0.8226], ["Al", 0.1534, 0.9724, 0.4296], ["Mg", 0.6623, 0.8026, 0.5753], ["Al", 0.3464, 0.679, 0.8589], ["O", 0.0114, 0.8485, 0.3948], ["Mg", 0.17, 0.4106, 0.2308], ["O", 0.946, 0.2033, 0.8514], ["Mg", 0.626, 0.3949, 0.3683], ["O", 0.8329, 0.1741, 0.7421], ["O", 0.4206, 0.0837, 0.5908], ["O", 0.2989, 0.866, 0.6632], ["O", 0.5454, 0.9245, 0.3761], ["Al", 0.5838, 0.2119, 0.471], ["O", 0.316, 0.1189, 0.6912], ["Al", 0.3089, 0.2222, 0.3192], ["O", 0.1616, 0.0074, 0.2254], ["O", 0.2924, 0.7904, 0.251], ["Mg", 0.1758, 0.0638, 0.7496], ["O", 0.492, 0.7539, 0.8984], ["O", 0.6674, 0.728, 0.8094], ["O", 0.8728, 0.915, 0.2841], ["Mg", 0.8929, 0.3097, 0.5201], ["O", 0.5521, 0.045, 0.4979], ["Al", 0.5742, 0.5007, 0.6211], ["Al", 0.9044, 0.071, 0.719], ["O", 0.1676, 0.9641, 0.4998], ["O", 0.2924, 0.6871, 0.3478], ["Al", 0.2699, 0.536, 0.4963], ["O", 0.3285, 0.8278, 0.8409], ["Mg", 0.9069, 0.0857, 0.6016], ["O", 0.0729, 0.2597, 0.628], ["O", 0.0819, 0.4501, 0.4858], ["O", 0.0138, 0.2194, 0.2336], ["O", 0.1769, 0.4124, 0.3893], ["O", 0.4554, 0.1433, 0.8474], ["Mg", 0.186, 0.1383, 0.6398], ["O", 0.5983, 0.3079, 0.7376], ["O", 0.6342, 0.8464, 0.5037], ["O", 0.6382, 0.5552, 0.243], ["Al", 0.2173, 0.8294, 0.7893], ["O", 0.1206, 0.9475, 0.6078], ["O", 0.281, 0.3428, 0.2772], ["H", 0.6783, 0.498, 0.2524], ["H", 0.138, 0.9622, 0.1926], ["H", 0.6787, 0.2955, 0.2913], ["H", 0.9179, 0.1962, 0.2297], ["H", 0.567, 0.735, 0.8923], ["H", 0.1284, 0.5297, 0.9064], ["H", 0.93, 0.1203, 0.8694], ["H", 0.2995, 0.3078, 0.9107]]}, "definitions": "The barrier for holes is the channel's valence edge less the insulator's, and that for electrons is the insulator's conduction edge less the channel's. By our own rule, the glass's valence edge passes over one filled level for every 20 anions, which in oxides usually puts it 0.2 to 0.7 eV under the highest, and with nitrogen can put it further. Its conduction edge passes over up to as many empty levels that are spread over fewer than ten atoms.", "run_times": ["r²SCAN and HSE06 on the channel in our DFT code, 2 runs (3 to 12 atoms): 8 to 30 s each on 16 vCPUs (AMD EPYC, Intel Xeon).", "melt, quench and vibrations of the glass with PET-MAD, 6 runs (132 atoms): 1,480 to 3,333 s each on 4 vCPUs (AMD EPYC, Intel Xeon).", "r²SCAN relaxation of the glass in our DFT code, 6 runs (132 atoms): 103 to 296 s each on 16 vCPUs (AMD EPYC).", "levels of the glass in our DFT code, once with HSE06 and twice with dielectric-dependent PBE0, 6 runs (132 atoms): 271 to 443 s each on 16 vCPUs (AMD EPYC).", "melt and quench of the film with PET-MAD, 16 runs (155 atoms): 2,309 to 3,369 s each on 4 vCPUs (AMD EPYC).", "relaxation of the sheet on the film with PET-MAD and D3, 16 runs (191 atoms): 580 to 854 s each on 4 vCPUs (AMD EPYC).", "r²SCAN+rVV10 relaxation of the stack in our DFT code, 16 runs (191 atoms): 63 to 221 s each on 16 vCPUs (AMD EPYC, Intel Xeon)."]}